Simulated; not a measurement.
{"title": "H₂O(g) → OH* + H*, at two top atoms that face each other across a trough (bare Ga and bare As) on GaAs(110)", "sort": "dissociative adsorption", "process": "epitaxy on GaAs from the vapour, or its doping, pretreatment or contamination", "equation": "H₂O(g) → OH* + H*", "surface": "GaAs(110): unreconstructed, and the face of cleavage rather than the usual one of growth. It is clean. The site is two top atoms that face each other across a trough (Ga and As), which are bare. In the equation, * marks a group on the surface.", "molecules": ["water"], "series": [{"series": "dissociative adsorption, as the reaction changes (crystal: GaAs; face: (110); cover of the other sites: none; at two top atoms that face each other across a trough (bare Ga and bare As))", "what_changes": "the reaction", "here": "H₂O(g) → OH* + H*"}, {"series": "dissociative adsorption, as the site changes (reaction: H₂O(g) → OH* + H*; crystal: GaAs; face: (110); cover of the other sites: none)", "what_changes": "the site", "here": "at two top atoms that face each other across a trough (bare Ga and bare As)"}, {"series": "dissociative adsorption, as the crystal changes (reaction: H₂O(g) → OH* + H*; face: (110); cover of the other sites: none; site: two top atoms that face each other across a trough)", "what_changes": "the crystal", "here": "GaAs, at two top atoms that face each other across a trough (bare Ga and bare As)"}], "method": {"slab": "The slab has 5 atomic layers, and was built at the bulk's r²SCAN+rVV10 lattice constants. Its lowest layer is held, as is the underside's ending of H. The top's reconstruction and cover were chosen, and weren't tested against others. For this record DFT relaxed all but the 24 held atoms of the slab's 72 (Ga₃₀As₃₀H₁₂), in a periodic cell of 11.98 by 11.30 Å at 90° (1.35 nm²) that is 25 Å high.", "dft": "Plane-wave PAW DFT in our DFT code, with a cutoff of 540 eV (around which the plane waves fade out), a 2×2 mesh of k-points shifted from Γ by 0.5 and 0.5 of a step, Gaussian smearing of 0.02 eV and a dipole correction. Each gas is one molecule in a box, at the same cutoff. Structures were converged on r²SCAN+rVV10's own forces, to 0.03 eV/Å unless a doubt says otherwise, by our optimiser, in which a learned potential only chooses the next point. Each energy is then a single point with a search for lower electronic states, magnetic ones included. The values in HSE06-D3(BJ), rev-vdW-DF2, RPBE and ωB97M-V are such single points on r²SCAN+rVV10's structures, and not those methods' own minima or saddles. RPBE has no dispersion term, so can put a state that dispersion binds, as it does a large adsorbed molecule, far too high.", "search": "Paths were searched with the potential PET-MAD (PET-MAD-S 1.6, learned from r²SCAN without spin), with D3(BJ) added. From 2 choices of reacting atoms it relaxed 96 poses with the bonds half made, tried to climb from 12 of them to saddles, and drove the bonds from 10 other starts, and found 7 paths, repeats included. The choices were of these sorts: OH goes to the Ga atom and H to the As atom; OH goes to the As atom and H to the Ga atom. One of the lowest paths was then tried in DFT. Each saddle has a negative curvature in DFT, and was followed down on both sides. A lower path, or another reaction altogether, may exist. Any barrier between the gas and the path's start wasn't searched for in DFT.", "zero_point_terms": "They are harmonic, from the vibrations of 11 atoms at and around the reacting bonds, with all the others held. Each is for r²SCAN+rVV10's own states, and needn't suit a method whose value is between others.", "warnings": "The optimiser's points go through the program's interface for dynamics, which can warn of a trajectory's energy whenever the search jumps to an unrelated structure. A real change of electronic state at a given structure shows against its single point, and is then listed as a doubt."}, "known_errors": ["This sort of step missed our check against measurements. Against 3 measured activation energies of hydrides' and HCl's sticking on Si(001) and Ge(001), with zero-point terms added and the lowest of our mechanisms for each, r²SCAN+rVV10 was off by 0.33 eV on average (98% of their mean size), and too low in each. On the same structures the error was 0.26 eV (77%) in HSE06-D3(BJ), 0.21 eV (62%) in rev-vdW-DF2, 0.19 eV (57%) in RPBE. An apparent activation energy of sticking is only a rough measure of the saddle's energy from the gas.", "In 94 random steps of this kind, a second search with two to four times the tries found a path more than 0.1 eV lower, or one with no barrier, in 6, where barriers averaged 1.0 eV. Six slower ones hadn't ended, and neither search can find a mechanism that wasn't among its routes.", "On our structures, mostly of non-metals, VASP's single points repeated 133 of r²SCAN+rVV10's barriers to 0.008 eV on average (1% of their mean size), and 159 reaction energies to 0.012 eV (1%). A finer k-mesh moved such values by under 0.01 eV on average (under 1%), and by 0.17 eV at most.", "Energies are electronic ones, extrapolated to no smearing, with no zero-point, thermal or entropy terms and no spin–orbit coupling. They hold for this slab and coverage, and the slab's size wasn't varied for this case."], "reacting_bonds": {"site_and_mechanism": "OH goes to the Ga atom and H to the As atom", "bonds_to_form": ["O73–Ga5", "H74–As8"], "bonds_to_break": ["O73–H74"]}, "outcome": "One saddle was found on the path.", "values": [{"quantity": "barrier", "definition": "The energy of the saddle less that of the adsorbed complex. The path itself starts 0.12 eV above the latter, and no barrier between those two was calculated.", "eV": {"r²SCAN+rVV10": 0.95, "HSE06-D3(BJ)": 1.04, "rev-vdW-DF2": 0.86, "RPBE": 0.91, "ωB97M-V": 1.12}, "agreement": "The slab's 4 methods with dispersion span 0.26 eV, or 27% of r²SCAN+rVV10's value.", "zero_point_term_to_add_eV": {"r²SCAN+rVV10": -0.17}}, {"quantity": "saddle's energy from the gas", "definition": "The energy of the saddle less that of the reactants apart. It's negative where the saddle lies below the gas's level.", "eV": {"r²SCAN+rVV10": -0.02, "HSE06-D3(BJ)": 0.12, "rev-vdW-DF2": 0.07, "RPBE": 0.49, "ωB97M-V": 0.19}, "agreement": "The slab's 4 methods with dispersion lie on both sides of zero, and span 0.21 eV.", "zero_point_term_to_add_eV": {"r²SCAN+rVV10": -0.07}}, {"quantity": "reverse barrier", "definition": "The energy of the saddle less that of the path's end.", "eV": {"r²SCAN+rVV10": 0.21, "HSE06-D3(BJ)": 0.24, "rev-vdW-DF2": 0.16, "RPBE": 0.21, "ωB97M-V": 0.35}, "agreement": "The slab's 4 methods with dispersion span 0.19 eV, or 90% of r²SCAN+rVV10's value.", "zero_point_term_to_add_eV": {"r²SCAN+rVV10": -0.05}}, {"quantity": "adsorption energy", "definition": "The energy of the adsorbed complex less that of the reactants apart. It's negative where the gas binds, before it reacts. Only places near the reacting sites were searched.", "eV": {"r²SCAN+rVV10": -0.97, "HSE06-D3(BJ)": -0.92, "rev-vdW-DF2": -0.79, "RPBE": -0.41, "ωB97M-V": -0.93}, "agreement": "The slab's 4 methods with dispersion agree on the sign, and span 0.18 eV, or 19% of r²SCAN+rVV10's value. RPBE, without dispersion, has the same sign as r²SCAN+rVV10.", "zero_point_term_to_add_eV": {"r²SCAN+rVV10": 0.1}}, {"quantity": "reaction energy", "definition": "The energy of the path's end less that of the reactants apart. It's negative where the step releases energy. The product is the minimum in which this path ends, and may not be the lowest.", "eV": {"r²SCAN+rVV10": -0.23, "HSE06-D3(BJ)": -0.12, "rev-vdW-DF2": -0.09, "RPBE": 0.29, "ωB97M-V": -0.17}, "agreement": "The slab's 4 methods with dispersion agree on the sign, and span 0.14 eV, or 61% of r²SCAN+rVV10's value. RPBE, without dispersion, has the opposite sign to r²SCAN+rVV10.", "zero_point_term_to_add_eV": {"r²SCAN+rVV10": -0.02}}], "rate_constants": {"about": "log₁₀ of rates in s⁻¹ over one saddle at one site, by harmonic transition-state theory. Each takes its method's energies, and r²SCAN+rVV10's quantum vibrations of the atoms that the zero-point terms cover, with those under 50 cm⁻¹ raised to that. The spread is that of the methods with dispersion. It isn't the whole error, since tunnelling, other paths, anharmonic motion and the other atoms' entropy are left out. None is given where a barrier is too low for the theory, or from a molecule that the method binds by under 3kT. They haven't been checked against measurements, and aren't rates of growth or etching.", "tables": [{"of": "From the gas over the saddle. It's for a free site and an ideal gas at 1 Torr, and holds while adsorbed molecules mostly desorb again. None is given where they would mostly fill the site.", "rates": [{"celsius": 400, "log10_per_second": {"r²SCAN+rVV10": 2.9, "HSE06-D3(BJ)": 1.9, "rev-vdW-DF2": 2.2, "RPBE": -0.9, "ωB97M-V": 1.4}, "spread_in_decades": 1.5}, {"celsius": 550, "log10_per_second": {"r²SCAN+rVV10": 2.9, "HSE06-D3(BJ)": 2.0, "rev-vdW-DF2": 2.3, "RPBE": -0.3, "ωB97M-V": 1.6}, "spread_in_decades": 1.3}, {"celsius": 700, "log10_per_second": {"r²SCAN+rVV10": 2.8, "HSE06-D3(BJ)": 2.1, "rev-vdW-DF2": 2.4, "RPBE": 0.2, "ωB97M-V": 1.8}, "spread_in_decades": 1.0}]}, {"of": "From the adsorbed complex over the saddle. The molecule can desorb instead, so this doesn't rank gases by how readily they react.", "rates": [{"celsius": 400, "log10_per_second": {"r²SCAN+rVV10": 6.8, "HSE06-D3(BJ)": 6.1, "rev-vdW-DF2": 7.4, "RPBE": 7.1, "ωB97M-V": 5.5}, "spread_in_decades": 1.9}, {"celsius": 550, "log10_per_second": {"r²SCAN+rVV10": 7.9, "HSE06-D3(BJ)": 7.3, "rev-vdW-DF2": 8.4, "RPBE": 8.2, "ωB97M-V": 6.9}, "spread_in_decades": 1.5}, {"celsius": 700, "log10_per_second": {"r²SCAN+rVV10": 8.7, "HSE06-D3(BJ)": 8.2, "rev-vdW-DF2": 9.1, "RPBE": 8.9, "ωB97M-V": 7.8}, "spread_in_decades": 1.3}]}, {"of": "Backwards from the path's end over the saddle.", "rates": [{"celsius": 400, "log10_per_second": {"r²SCAN+rVV10": 11.1, "HSE06-D3(BJ)": 10.8, "rev-vdW-DF2": 11.5, "RPBE": 11.1, "ωB97M-V": 10.0}, "spread_in_decades": 1.5}, {"celsius": 550, "log10_per_second": {"r²SCAN+rVV10": 11.3, "HSE06-D3(BJ)": 11.1, "rev-vdW-DF2": 11.6, "RPBE": 11.3, "ωB97M-V": 10.4}, "spread_in_decades": 1.2}, {"celsius": 700, "log10_per_second": {"r²SCAN+rVV10": 11.4, "HSE06-D3(BJ)": 11.3, "rev-vdW-DF2": 11.7, "RPBE": 11.4, "ωB97M-V": 10.7}, "spread_in_decades": 1.0}]}]}, "states": {"about": "All of these are r²SCAN+rVV10's, unless a key names another method. An atom's number is its place in the cell, and a bonded neighbour is any atom within about 1.3 times the sum of the covalent radii, which at a saddle can be a mere contact. Energies count from the surface before the step, with any arriving gas far away. An imaginary wavenumber is from DFT's curvature along a direction that the optimiser's model gave, so its size is a lower limit. Stiff vibrations are the harmonic ones above 1300 cm⁻¹, of the atoms around the reacting bonds alone. A slab's gap and edges are those of the whole thin slab at its k-points, surface states and underside included, so they aren't the material's own. Those points omit Γ, so they can overstate even the slab's gap, and serve only to compare states. Where a molecule has no bound empty level, its LUMO is a state of its box. The dipole is the whole cell's, and is positive where its positive end is on top.", "in_order": [{"state": "the surface before the step", "is": "a minimum", "bonded_neighbours_Å": {"Ga5": "As17 2.41, As2 2.42, As3 2.42", "As8": "Ga11 2.42, Ga10 2.42, Ga20 2.47"}, "bader_charges_e": {"Ga5": 0.67, "As8": -0.63}, "gap_eV": {"r²SCAN+rVV10": 1.73, "HSE06-D3(BJ)": 2.11}, "band_edges_from_the_vacuum_eV": {"r²SCAN+rVV10": {"highest_filled": -5.48, "lowest_empty": -3.75}, "HSE06-D3(BJ)": {"highest_filled": -5.66, "lowest_empty": -3.54}}, "dipole_e_Å": -0.12}, {"state": "the arriving gas", "is": "a molecule of H₂O", "lengths_Å": {"O73–H74": 0.96}, "stiff_vibrations_per_cm": [1642, 3812, 3915], "bonded_neighbours_Å": {"O73": "H74 0.96, H75 0.96", "H74": "O73 0.96"}, "bader_charges_e": {"O73": -1.14, "H74": 0.57}, "homo_lumo_gap_eV": {"r²SCAN+rVV10": 7.22, "HSE06-D3(BJ)": 7.97}}, {"state": "the adsorbed complex", "is": "a minimum off the path, the lowest that was found with the gas whole, which may lie at another site", "energy_eV": -0.97, "lengths_Å": {"O73–H74": 0.98, "O73–Ga5": 2.13, "H75–Ga5": 2.64}, "stiff_vibrations_per_cm": [1629, 3510, 3555], "bonded_neighbours_Å": {"Ga5": "O73 2.13, As17 2.43, As2 2.45, As3 2.45", "O73": "H75 0.98, H74 0.98, Ga5 2.13", "H74": "O73 0.98", "H75": "O73 0.98"}, "bader_charges_e": {"Ga5": 0.87, "O73": -1.2, "H74": 0.6, "H75": 0.6, "sum over the atoms from the gas": 0.0}, "gap_eV": {"r²SCAN+rVV10": 1.78, "HSE06-D3(BJ)": 2.17}, "dipole_e_Å": -0.03}, {"state": "the path's start", "is": "a minimum", "energy_eV": -0.85, "lengths_Å": {"O73–Ga5": 2.14, "H74–As8": 2.6, "O73–H74": 0.98}}, {"state": "the saddle", "is": "a saddle", "energy_eV": -0.02, "lengths_Å": {"O73–Ga5": 1.91, "H74–As8": 1.63, "O73–H74": 1.58}, "angles_deg": {"H74–O73–Ga5": 128, "O73–H74–As8": 158}, "imaginary_wavenumber_per_cm": 507, "stiff_vibrations_per_cm": [3798], "bonded_neighbours_Å": {"Ga5": "O73 1.91, As17 2.43, As2 2.46, As3 2.52", "As8": "H74 1.63, Ga11 2.43, Ga10 2.47, Ga20 2.49", "O73": "H75 0.96, Ga5 1.91", "H74": "As8 1.63"}, "bader_charges_e": {"Ga5": 1.01, "As8": -0.56, "O73": -1.2, "H74": 0.15, "sum over the atoms from the gas": -0.49}, "gap_eV": {"r²SCAN+rVV10": 1.72, "HSE06-D3(BJ)": 2.12}, "dipole_e_Å": 0.04}, {"state": "the path's end", "is": "a minimum", "energy_eV": -0.23, "lengths_Å": {"O73–Ga5": 1.84, "H74–As8": 1.51, "O73–H74": 2.76}, "stiff_vibrations_per_cm": [2211, 3830], "bonded_neighbours_Å": {"Ga5": "O73 1.84, As17 2.46, As2 2.48, As3 2.49", "As8": "H74 1.51, Ga11 2.46, Ga10 2.46, Ga20 2.50", "O73": "H75 0.96, Ga5 1.84", "H74": "As8 1.51"}, "bader_charges_e": {"Ga5": 1.07, "As8": -0.33, "O73": -1.23, "H74": -0.15, "sum over the atoms from the gas": -0.83}, "gap_eV": {"r²SCAN+rVV10": 1.7, "HSE06-D3(BJ)": 2.11}, "dipole_e_Å": -0.02}]}, "structures": {"about": "Positions in Å of the reacting groups and the atoms that hold them, with the vacuum along +z. The slab is periodic in its plane, so two bonded atoms may be printed a cell apart. The minima and saddles are r²SCAN+rVV10's.", "the path's start": "As2 3.98 1.15 15.48; As3 7.96 1.19 15.51; Ga5 5.96 2.51 14.99; As8 4.03 6.80 15.45; Ga10 1.99 7.97 14.83; Ga11 6.03 8.00 14.80; As17 5.99 4.16 13.22; Ga20 4.01 5.58 13.28; O73 5.78 3.90 16.60; H74 5.28 4.71 16.35; H75 5.30 3.52 17.35", "the saddle": "As2 3.96 1.16 15.51; As3 7.85 1.30 15.55; Ga5 5.82 2.75 15.17; As8 4.10 6.86 15.24; Ga10 1.91 7.95 14.86; Ga11 6.18 8.03 14.80; As17 6.00 4.14 13.19; Ga20 4.03 5.54 13.13; O73 5.41 4.21 16.34; H74 4.55 5.49 16.01; H75 5.21 3.94 17.24", "the path's end": "As2 4.01 1.13 15.52; As3 7.94 1.17 15.52; Ga5 5.96 2.65 15.26; As8 4.01 7.06 15.12; Ga10 1.80 8.09 14.81; Ga11 6.22 8.09 14.82; As17 6.00 4.10 13.27; Ga20 4.03 5.49 13.17; O73 5.85 3.99 16.51; H74 4.05 6.08 16.26; H75 5.92 3.67 17.41"}, "run_times": ["relaxations with the learned potential PET-MAD and D3(BJ) (72 atoms): 32 s on 8 vCPUs (AMD EPYC).", "search for the step's paths with the learned potential PET-MAD and D3(BJ) (75 atoms): 632 s on 16 vCPUs (AMD EPYC).", "r²SCAN+rVV10 relaxation in our DFT code, with the learned potential PET-MAD choosing the steps, 3 runs (72 to 75 atoms): 73 to 116 s each on 16 vCPUs (AMD EPYC, Intel Xeon).", "r²SCAN+rVV10 single point in our DFT code, with a search for lower electronic states, 6 runs (72 to 75 atoms): 99 to 289 s each on 16 vCPUs (AMD EPYC, Intel Xeon).", "r²SCAN+rVV10 relaxation of a molecule in our DFT code, with the learned potential PET-MAD choosing the steps (3 atoms): 17 s on 8 vCPUs (AMD EPYC).", "r²SCAN+rVV10 single point of a molecule in our DFT code, with a search for lower electronic states (3 atoms): 13 s on 8 vCPUs (AMD EPYC).", "r²SCAN+rVV10 search for saddles and their ends in our DFT code, with the learned potential PET-MAD choosing the steps (75 atoms): 413 s on 16 vCPUs (AMD EPYC).", "rev-vdW-DF2 single point of a molecule in our DFT code, with a search for lower electronic states (3 atoms): 9 s on 8 vCPUs (AMD EPYC).", "RPBE single point of a molecule in our DFT code, with a search for lower electronic states (3 atoms): 5 s on 8 vCPUs (AMD EPYC).", "HSE06-D3(BJ) single point of a molecule in our DFT code, with a search for lower electronic states (3 atoms): 10 s on 8 vCPUs (AMD EPYC).", "ωB97M-V single point of a molecule in our DFT code, with a search for lower electronic states (3 atoms): 30 s on 8 vCPUs (AMD EPYC).", "rev-vdW-DF2 single point in our DFT code, with a search for lower electronic states (72 atoms): 107 s on 16 vCPUs (Intel Xeon).", "RPBE single point in our DFT code, with a search for lower electronic states (72 atoms): 109 s on 16 vCPUs (AMD EPYC).", "HSE06-D3(BJ) single point in our DFT code, with a search for lower electronic states (72 atoms): 25 s on one H100.", "ωB97M-V single point in our DFT code, with a search for lower electronic states (72 atoms): 69 s on one H100.", "rev-vdW-DF2 single points on 3 structures in our DFT code, with a search for lower electronic states (75 atoms): 473 s on 16 vCPUs (Intel Xeon).", "RPBE single points on 3 structures in our DFT code, with a search for lower electronic states (75 atoms): 710 s on 16 vCPUs (Intel Xeon).", "HSE06-D3(BJ) single points on 3 structures in our DFT code, with a search for lower electronic states (75 atoms): 83 s on one H100.", "ωB97M-V single points on 3 structures in our DFT code, with a search for lower electronic states (75 atoms): 184 s on one H100.", "r²SCAN+rVV10 force constants by finite differences in our DFT code, 4 runs (72 to 75 atoms): 848 to 2,255 s each on 16 vCPUs (AMD EPYC, Intel Xeon).", "r²SCAN+rVV10 force constants by finite differences in our DFT code (3 atoms): 33 s on 8 vCPUs (AMD EPYC)."]}